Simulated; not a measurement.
{"material": "amorphous Ta₆₀Pb₂₇Bi₁₃ oxide", "family": "optical oxide films and glasses", "design": {"base": "Ta", "second": "Bi", "second_percent": 13, "third": "Pb", "third_percent": 27, "fourth": null, "fourth_percent": 0}, "nominal_atomic_percent": {"Bi": 4.38, "O": 66.27, "Pb": 9.11, "Ta": 20.24}, "method": "One cell of this glass, which learned potentials quenched from the melt and DFT then relaxed. One cell's values scatter about the glass's. Springs kept the hot anions from pairing. So fast a quench leaves more disorder than a real glass has, and the composition may really crystallise or unmix. VASP then calculated the cells in r²SCAN+rVV10 at one k-point, without spin. A cell counts as relaxed if no force is over 0.15 eV/Å. A learned potential proposes how the ions follow a strain or a field, and directions in which it slides are pinned. That can leave one cell's modulus a fifth too high. The moduli are Voigt's averages, an upper bound. Neighbours are counted within 1.32 times the cation's usual distance to its three nearest anions, and their means are over the cations. The mean bond length averages each kind of bond's median. The formation energy is from the elements' crystals and molecules, whose runs had their own cutoff and k-meshes, with no correction. The electrons' responses are plain r²SCAN's. The spectrum is of independent electrons on a finer mesh, with the empty bands raised by HSE06's shift. Tauc's line is fitted where α is 30,000 to 200,000 per cm, and no gap is given where it ends well below the cells' lowest transitions. The index is at 633 nm, from ε∞ in a finite field, with that spectrum's dispersion.", "check_against_measurements": {"summary": "Against measurements on dense films and bulk glasses of oxides and oxynitrides, this method's mean error, and its root-mean-square error in a change, were: density 1% low and 5% (45 cases); Young's modulus 18% low and 21% (29 cases); index 1% high and 3% (34 cases); dielectric constant κ 3% low and 37% (76 cases); Tauc gap 13% low and 23% (31 cases, and 1 with no value). Over amorphous materials of all sorts, they were 1% high and 2% for 50 bond lengths, and 1% high and 13% for 53 coordination numbers. No formation energy or thermal conductivity was compared.", "properties": {"density": {"bar": "met", "least_change_taken_as_resolved": "12%"}, "Young's modulus": {"bar": "missed, with an error in a change of 21% (23% among films), against a bar of 11% and 64% for predicting no change", "least_change_taken_as_resolved": "26%"}, "refractive index": {"bar": "missed, with an error in a change of 4.1% among films, against a bar of 3.5% and 19% for predicting no change", "least_change_taken_as_resolved": "7%"}, "dielectric constant κ": {"bar": "missed, with an error in a change of 37% (45% among films), against a bar of 15% and 90% for predicting no change", "least_change_taken_as_resolved": "57%"}, "Tauc gap": {"bar": "missed, with an error in a change of 23%, against a bar of 9% and 39% for predicting no change", "least_change_taken_as_resolved": "26%"}, "mean bond length": {"bar": "missed, with an error in a change of 2.7% among films, against a bar of 2% and 22% for predicting no change", "least_change_taken_as_resolved": "4%"}, "mean coordination number": {"bar": "missed, with an error in a change of 13% (15% among films), against a bar of 10% and 69% for predicting no change", "least_change_taken_as_resolved": "17%"}}}, "atoms_in_the_cell": {"Bi": 4, "O": 65, "Pb": 9, "Ta": 20}, "density_g_per_cm3": 8.428, "youngs_modulus_gpa": 83.358, "mean_coordination": 6.091, "mean_bond_length_angstrom": 2.218, "formation_energy_ev_per_atom": -2.588, "bulk_modulus_gpa": 67.883, "shear_modulus_gpa": 32.176, "failures": [], "structure_from_the_learned_potential": {"cubic_cell_side_angstrom": 11.429, "positions_angstrom": {"Bi": [[7.788, 6.111, 10.341], [1.008, 5.24, 10.555], [2.907, 5.247, 6.839], [5.931, 9.195, 11.212]], "O": [[1.196, 9.59, 10.301], [2.46, 9.844, 5.503], [1.376, 4.785, 8.27], [4.909, 2.925, 4.414], [1.84, 0.905, 8.321], [1.117, 8.438, 7.388], [7.855, 5.702, 8.125], [3.652, 8.076, 10.356], [4.63, 8.908, 3.046], [11.147, 2.785, 9.47], [9.2, 9.874, 3.298], [4.643, 4.968, 8.316], [3.257, 6.972, 8.236], [9.112, 5.896, 5.402], [3.211, 5.365, 10.867], [0.852, 6.82, 0.835], [8.074, 3.823, 10.428], [7.378, 7.972, 0.667], [10.305, 4.111, 0.248], [5.922, 6.609, 5.948], [6.068, 7.538, 9.744], [6.96, 0.195, 4.71], [7.988, 8.316, 6.937], [7.571, 11.243, 7.581], [2.249, 1.118, 5.115], [1.45, 3.918, 1.226], [0.374, 2.668, 6.623], [5.914, 5.139, 10.597], [7.288, 4.417, 4.174], [7.064, 8.246, 3.788], [10.966, 8.811, 5.022], [6.538, 2.36, 6.529], [3.304, 7.454, 5.123], [1.066, 6.342, 5.473], [0.848, 7.294, 9.785], [9.25, 3.373, 2.781], [8.673, 1.762, 8.961], [6.384, 2.464, 2.147], [1.298, 8.406, 3.379], [0.067, 11.275, 3.721], [10.932, 5.157, 3.044], [0.436, 11.359, 6.389], [6.988, 10.151, 2.026], [7.401, 10.27, 10.174], [4.983, 2.686, 11.131], [3.054, 3.036, 7.356], [2.335, 2.896, 10.178], [0.383, 2.509, 3.523], [8.509, 6.505, 2.588], [9.993, 0.437, 10.509], [4.107, 4.001, 1.909], [9.707, 1.426, 5.366], [4.41, 0.504, 6.553], [9.959, 8.242, 10.563], [6.807, 4.776, 1.506], [4.753, 0.209, 3.665], [3.116, 10.034, 8.143], [2.82, 1.442, 1.227], [10.639, 1.81, 1.024], [0.414, 9.997, 1.278], [9.919, 10.102, 8.309], [10.193, 8.25, 1.785], [5.549, 9.328, 5.397], [5.064, 5.954, 3.45], [7.99, 1.835, 0.303]], "Pb": [[1.715, 6.088, 2.88], [8.444, 1.16, 2.479], [0.879, 0.356, 11.016], [4.947, 2.701, 8.509], [9.169, 10.475, 5.913], [10.438, 7.873, 8.283], [2.604, 11.295, 3.047], [5.824, 9.768, 7.583], [8.748, 2.871, 6.986]], "Ta": [[3.172, 3.06, 0.506], [6.673, 3.311, 0.333], [5.532, 1.379, 5.318], [9.011, 5.11, 3.626], [4.463, 6.244, 9.753], [5.673, 4.112, 3.06], [7.695, 6.59, 6.516], [1.345, 2.752, 8.309], [0.166, 1.425, 5.131], [11.129, 3.432, 1.964], [8.253, 8.437, 2.301], [1.309, 8.166, 5.453], [0.081, 8.389, 0.09], [2.361, 11.328, 6.644], [5.971, 10.178, 3.657], [8.691, 11.197, 9.17], [9.645, 2.473, 10.706], [4.991, 7.55, 4.449], [11.126, 9.54, 3.109], [2.329, 8.579, 9.043]]}}, "structure_relaxed_by_dft": {"cubic_cell_side_angstrom": 11.319, "positions_angstrom": {"Bi": [[7.728, 6.094, 10.113], [0.957, 5.141, 10.418], [2.887, 5.193, 6.714], [5.771, 9.086, 11.119]], "O": [[1.173, 9.521, 10.131], [2.474, 9.702, 5.439], [1.39, 4.696, 8.207], [4.89, 3.109, 4.465], [1.763, 0.791, 8.282], [1.088, 8.515, 7.326], [7.576, 5.419, 7.894], [3.599, 7.943, 10.301], [4.436, 9.003, 2.97], [11.049, 2.759, 9.433], [9.049, 9.786, 3.252], [4.593, 4.839, 8.294], [3.237, 6.884, 8.129], [9.268, 5.724, 5.496], [3.165, 5.243, 10.822], [0.841, 6.782, 0.779], [8.01, 3.805, 10.343], [7.239, 7.792, 0.609], [10.182, 4.099, 0.32], [5.63, 6.611, 5.885], [5.989, 7.448, 9.559], [6.886, 0.241, 4.631], [7.862, 7.955, 6.676], [7.467, 11.095, 7.529], [2.227, 1.076, 5.057], [1.467, 3.887, 1.238], [0.327, 2.601, 6.59], [5.871, 5.136, 10.642], [7.176, 4.84, 4.433], [6.855, 8.222, 3.669], [10.802, 8.681, 4.921], [6.509, 2.361, 6.464], [3.131, 7.309, 4.933], [1.001, 6.286, 5.752], [0.838, 7.197, 9.624], [9.187, 3.371, 2.959], [8.576, 1.713, 8.925], [6.394, 2.545, 2.29], [1.239, 8.265, 3.32], [0.03, 11.157, 3.633], [10.935, 5.181, 3.028], [0.432, 11.182, 6.307], [6.862, 10.082, 1.889], [7.29, 10.133, 10.101], [5.008, 2.638, 11.074], [3.035, 2.914, 7.276], [2.353, 2.807, 10.089], [0.443, 2.49, 3.516], [8.567, 6.596, 2.74], [9.902, 0.387, 10.451], [4.171, 4.028, 1.901], [9.582, 1.346, 5.273], [4.354, 0.555, 6.485], [9.811, 8.1, 10.332], [6.944, 4.805, 1.633], [4.694, 0.371, 3.579], [3.224, 9.915, 8.062], [2.84, 1.438, 1.239], [10.538, 1.795, 1.069], [0.485, 9.86, 1.23], [9.807, 9.945, 8.197], [10.022, 8.276, 1.604], [5.424, 9.325, 5.293], [5.007, 6.084, 3.232], [7.912, 1.839, 0.385]], "Pb": [[1.879, 6.068, 2.675], [8.442, 1.128, 2.587], [0.92, 0.388, 10.917], [4.973, 2.558, 8.434], [9.014, 10.318, 5.84], [10.304, 7.698, 8.041], [2.565, 11.117, 3.0], [5.859, 9.449, 7.507], [8.731, 2.845, 6.948]], "Ta": [[3.205, 3.056, 0.51], [6.66, 3.343, 0.42], [5.442, 1.445, 5.234], [9.08, 5.138, 3.705], [4.414, 6.132, 9.681], [5.691, 4.24, 3.096], [7.477, 6.224, 6.24], [1.371, 2.676, 8.23], [0.167, 1.363, 5.091], [11.046, 3.426, 2.003], [8.107, 8.385, 2.218], [1.263, 8.074, 5.395], [0.047, 8.309, 11.303], [2.373, 11.176, 6.605], [5.87, 10.174, 3.56], [8.603, 11.037, 9.105], [9.547, 2.431, 10.646], [4.861, 7.572, 4.369], [10.983, 9.422, 3.016], [2.316, 8.492, 8.919]]}}, "run_times": ["melt and quench on the learned potential PET-MAD-S 1.6 (with VASP's single points, to correct its pressure), 6 runs (97 to 104 atoms): 4,137 to 7,930 s each on 4 vCPUs (AMD EPYC, Intel Xeon).", "r²SCAN+rVV10 relaxation in VASP, 6 runs (97 to 104 atoms): 530 to 2,831 s each on 16 vCPUs (AMD EPYC, Intel Xeon).", "r²SCAN response to a field in VASP, 4 runs (97 to 98 atoms): 1,590 to 2,750 s each on 16 vCPUs (AMD EPYC, Intel Xeon).", "r²SCAN response to a field in VASP (again, by damped steps, as the Born charges had missed their sum rule), 4 runs (97 to 98 atoms): 3,882 to 8,935 s each on 16 vCPUs (AMD EPYC).", "r²SCAN+rVV10 force constants in VASP, 4 runs (97 to 98 atoms): 856 to 1,604 s each on 16 vCPUs (AMD EPYC, Intel Xeon).", "r²SCAN+rVV10 elastic constants in VASP, 6 runs (97 to 104 atoms): 1,126 to 1,821 s each on 16 vCPUs (AMD EPYC).", "HSE06 levels in VASP, 4 runs (97 to 98 atoms): 338 to 464 s each on 16 vCPUs (AMD EPYC).", "r²SCAN optical spectrum in VASP, 4 runs (97 to 98 atoms): 1,024 to 1,396 s each on 16 vCPUs (AMD EPYC)."]}